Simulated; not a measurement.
{"formula": "LaPd4Al6", "space_group": "P-6m2", "property": "Bader charges", "method": {"name": "r²SCAN, with Bader's analysis of the density", "program": "our DFT code", "known_error": "In our tests on over 100 crystals, our DFT code's and VASP's mean charges of an element differed by 0.01 e in the median, and by about 0.3 e at most, in perchlorates, where our DFT code's match a calculation with all the electrons."}, "notes": ["Sites are numbered by element in the order of the structure's list, and are given only where an element's atoms differ by 0.05 e or more.", "A Bader charge is not an oxidation state: in a salt it's usually smaller, and in an alloy it also counts how the atoms share the space.", "Our own script averages the atoms' charges, and gives any maximum of the density on a bond between two like atoms of a non-metal or metalloid to those atoms.", "Electrons between the atoms, as in an electride, count as an atom's unless the density has a maximum there."], "structure": {"cell": {"a": 7.253, "c": 4.124}, "sites": [["La", "1a", 0, 0, 0], ["Pd", "1c", "1/3", "2/3", 0], ["Pd", "3k", 0.797, 0.203, 0.5], ["Al", "3j", 0.5346, 0.4654, 0], ["Al", "3k", 0.2035, 0.7965, 0.5]], "relaxed_in": "r²SCAN", "starting_structure": "a calculated one from the Alexandria database"}, "values": {"mean_charges_e": {"La": 1.54, "Pd": -2.63, "Al": 1.5}, "charges_of_unlike_sites_e": {"Pd1": -3.72, "Pd2": -2.26}, "mean_basin_volumes_Å3": {"La": 21.7, "Pd": 27.9, "Al": 9.1}}, "ground_state": {"method": "r²SCAN", "program": "our DFT code", "energy_above_hull_meV_per_atom": 29, "magnetic_order": "none"}, "run_times": {"this_property": ["Our DFT code, r²SCAN single point with Bader charges (11 atoms, 588 k-points): 33 s on 4 vCPUs (AMD EPYC)."]}}